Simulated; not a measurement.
{"formula": "Pd15InSn4", "space_group": "P4/mmm", "property": "electric field gradients and quadrupole couplings", "method": {"name": "r²SCAN", "program": "our DFT code", "known_error": "In our tests on 74 crystals, 83 quadrupole couplings of various elements lay typically 10% from the measured ones, and within 25% four times in five, though small ones can be far off."}, "notes": ["The gradients are for atoms at rest. Vzz is the tensor's principal value of largest size. A coupling is the size of eQVzz/h, for the isotope's tabulated quadrupole moment Q (Stone, IAEA, INDC(NDS)-0833, 2021). A site's number counts its element's sites in the structure's order.", "Spin–orbit coupling is left out, which can move the gradients at and beside In and Sn. In our tests it moved some heavy elements' by next to nothing, and Bi's in Bi₂Se₃ by over half."], "caution": "Some of these results are doubtful; see the notes after them.", "structure": {"cell": {"a": 4.002, "c": 20}, "sites": [["Pd", "1a", 0, 0, 0], ["Pd", "2e", 0, 0.5, 0.5], ["Pd", "2g", 0, 0, 0.201], ["Pd", "2g", 0, 0, 0.4002], ["Pd", "4i", 0, 0.5, 0.1007], ["Pd", "4i", 0, 0.5, 0.3002], ["In", "1c", 0.5, 0.5, 0], ["Sn", "2h", 0.5, 0.5, 0.1988], ["Sn", "2h", 0.5, 0.5, 0.3997]], "relaxed_in": "r²SCAN", "starting_structure": "a calculated one from the Alexandria database"}, "values": {"sites": {"Pd1": {"Vzz_1e21_V_per_m2": -5.98, "asymmetry": 0.0, "isotope": "105Pd", "quadrupole_coupling_size_MHz": 95.5, "highest_NQR_line_MHz": 28.6}, "Pd2": {"Vzz_1e21_V_per_m2": -8.11, "asymmetry": 0.02, "isotope": "105Pd", "quadrupole_coupling_size_MHz": 129, "highest_NQR_line_MHz": 38.8}, "Pd3": {"Vzz_1e21_V_per_m2": -7.66, "asymmetry": 0.0, "isotope": "105Pd", "quadrupole_coupling_size_MHz": 122, "highest_NQR_line_MHz": 36.7}, "Pd4": {"Vzz_1e21_V_per_m2": -7.97, "asymmetry": 0.0, "isotope": "105Pd", "quadrupole_coupling_size_MHz": 127, "highest_NQR_line_MHz": 38.2}, "Pd5": {"Vzz_1e21_V_per_m2": -6.42, "asymmetry": 0.07, "isotope": "105Pd", "quadrupole_coupling_size_MHz": 102, "highest_NQR_line_MHz": 30.7}, "Pd6": {"Vzz_1e21_V_per_m2": -8.13, "asymmetry": 0.03, "isotope": "105Pd", "quadrupole_coupling_size_MHz": 130, "highest_NQR_line_MHz": 38.9}, "In": {"Vzz_1e21_V_per_m2": 0.76, "asymmetry": 0.0, "Vzz_axis": "along c", "isotope": "115In", "quadrupole_coupling_size_MHz": 14.2, "highest_NQR_line_MHz": 2.37}, "Sn1": {"Vzz_1e21_V_per_m2": null}, "Sn2": {"Vzz_1e21_V_per_m2": -0.08, "asymmetry": 0.0}}}, "ground_state": {"method": "r²SCAN", "program": "our DFT code", "energy_above_hull_meV_per_atom": 8, "magnetic_order": "none"}, "notes_on_the_results": {"notes": ["In 10²¹ V/m², Vzz comes out as −0.2 (asymmetry 0.00) at Sn1. That isn't given as a value, since it changes much with the k-points.", "By Löwdin's projections, In's p orbital along the axis of Vzz holds 0.67 electrons, and the two across it 0.67 each on average. These counts move charge from anions to cations, so they compare only between sites with like neighbours, and to about 0.03 electron. In our tests an imbalance of under 0.2 electron followed the gradient poorly.", "The gradient at Pd1, Pd2, Pd3, Pd4, Pd5 and Pd6 is what is left of large parts that cancel. In our repeats of gradients over 0.3 × 10²¹ V/m² that passed our other checks, our DFT code's and VASP's sizes differed by over a quarter at 3 of 36 sites of Pd and 12 of 55 of Pt.", "At Pd1, Pd2, Pd3, Pd4, Pd5, Pd6 and Sn2, a coarser mesh of k-points may change the gradient by up to a quarter, or by 0.04 × 10²¹ V/m² where it is small."]}, "run_times": {"this_property": ["Our DFT code, r²SCAN single point with electric field gradients, 2 runs (20 atoms): 26 s (288 k-points) and 46 s (576 k-points) on 16 vCPUs (Intel Xeon).", "Our DFT code, r²SCAN single point (20 atoms, 676 k-points): 67 s on 16 vCPUs (Intel Xeon).", "Together these used 37 vCPU-minutes."]}}